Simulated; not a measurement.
{"formula": "Zr8Cu3Zn", "space_group": "P4/mmm", "property": "orbital make-up of the electronic states", "method": {"name": "r²SCAN, with Löwdin's projections of the states", "program": "our DFT code", "known_error": "In our tests on 61 crystals, our DFT code and VASP agreed within 0.05 eV on a centre and 1 point on a share nine times in ten, but another choice of orbitals often changes a share by 10 to 60% of itself, and typically moves a centre by 0.1 eV, or by 0.3 for an early metal's d and 0.7 for a metal's p."}, "notes": ["Our DFT code projects the states on free atoms' orbitals, made orthogonal by Löwdin's method, and our own script averages over energy, so counts and shares are approximate.", "A shell's centre is the mean energy of the middle 80% of its filled states, over all its element's atoms, and its marks are the means around their 10% and 90% points. Its count includes its share of the bonds, so a formally empty shell has one too.", "In our tests against measurement (in arXiv:1505.05245 and arXiv:2007.11150), r²SCAN put the d states of Zn and Cd 1.6 to 3.2 eV too high.", "Energies are from the Fermi level, and states are counted down to −12 eV, or −17 for Zr 4d and Zn 3d. A shell may have gaps between its marks, so its centre is a mean and needn't be a level. Weight in a distant band can pull a mark far out, and the centre too.", "Densities of states are of both spins, and are converged to about 5%, except beside narrow peaks and in dips. Those at the Fermi level are averaged over about 0.1 eV, so beside a steep edge they take in its tail.", "The rest of the states lies in shells that aren't named, such as most elements' outer s, or in no orbital, as between the atoms. Most metals' empty p shells aren't projected on, so their neighbours' counts and shares take in part of that weight."], "values": {"filled_shells": {"Zr 4d": {"electrons_per_atom": 3.2, "centre_eV": -1.69, "lower_mark_eV": -3.9, "upper_mark_eV": -0.5}, "Cu 3d": {"electrons_per_atom": 9.7, "centre_eV": -3.49, "lower_mark_eV": -3.9, "upper_mark_eV": -2.6}, "Zn 3d": {"electrons_per_atom": 9.9, "centre_eV": -7.43, "lower_mark_eV": -7.6, "upper_mark_eV": -7.3}}, "states_at_the_fermi_level_per_eV_per_atom": 0.67, "mean_states_per_eV_per_atom_in_ranges_from_the_fermi_level": {"−1.5 to 0 eV": 0.96, "−0.3 to 0 eV": 0.5, "0 to 0.3 eV": 0.9, "0 to 1.5 eV": 0.98}, "shares_at_the_fermi_level_percent": {"Zr 4d": 71, "Cu 3d": 3, "the rest": 26}, "states_at_the_fermi_level_per_eV_per_atom_of_its_element": {"Zr 4d": 0.71, "Cu 3d": 0.092, "Zn 3d": 0.014}}, "structure": {"cell": {"a": 3.231, "c": 22.5}, "sites": [["Zr", "2g", 0, 0, 0.1717], ["Zr", "2g", 0, 0, 0.3239], ["Zr", "2h", 0.5, 0.5, 0.076], ["Zr", "2h", 0.5, 0.5, 0.4202], ["Cu", "1a", 0, 0, 0], ["Cu", "2h", 0.5, 0.5, 0.2477], ["Zn", "1b", 0, 0, 0.5]], "relaxed_in": "r²SCAN", "starting_structure": "a guess, made by putting other elements into another crystal's structure, and relaxing or resizing it with learned potentials"}, "ground_state": {"method": "r²SCAN", "program": "our DFT code", "energy_above_hull_meV_per_atom": 6, "magnetic_order": "none"}, "notes_on_the_results": {"notes": ["Within 1.5 eV of the Fermi level the density of states, per eV and atom and averaged over about 0.1 eV, is highest (1.62) at −0.80 eV. It stays above half of that from −1.68 to −0.58 eV, which reaches beyond those 1.5 eV. Within 1.5 eV of the Fermi level it is lowest (0.46) at −0.25 eV."]}, "run_times": {"this_property": ["Our DFT code, r²SCAN single point with density of states (12 atoms, 363 k-points, 1,200-point k-mesh for the density of states): 22 s on 16 vCPUs (AMD EPYC)."]}}